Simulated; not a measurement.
{"formula": "Mg2TeO5", "space_group": "C2/c", "property": "lattice thermal conductivity", "of": {"temperature_K": 600}, "method": {"name": "the phonons' Boltzmann equation with three-phonon, four-phonon and isotope scattering, and wave-like tunnelling between branches, on forces from r²SCAN", "program": "The DFT code, phono3py 4.13 and FourPhonon 1.3, with our own scripts for the force constants", "known_error": "In our test of r²SCAN near 300 K on 44 crystals that are bonded in three dimensions, it lay typically 13% above single crystals' measured values and 50% above polycrystals', and one in ten was off by a factor of 2."}, "notes": ["The crystal is taken as perfectly ordered, and any mixing of its elements on one kind of site, as in a solid solution, would usually lower the conductivity, and greatly if their masses differ widely.", "The conductivity is a mean over directions, for the perfect lattice as it is at 0 K, whether or not that survives to this temperature.", "The force constants were fitted to the forces in 86 randomly displaced supercells, with Born charges found by perturbation theory with r²SCAN.", "The strongest bonds set the cubic forces' share, which says little of a loosely held atom.", "The carriers' medians are weighted by the heat that each mode carries, and that of the free path needn't be the product of the other two. These medians follow whichever modes still carry the heat, so more scattering can raise them.", "Branches are counted from the lowest at each wavevector.", "The phonons' mesh has 450 wavevectors, and a listed mode's share of the heat is that of all its equivalent wavevectors together. The modes nearest Γ also stand for the longer waves that the mesh misses, so their shares, and those of the lowest frequencies, depend on the mesh.", "Tunnelling between branches is in the conductivity, and is left out of the shares of the heat and of the medians.", "An element's sites are numbered in the order in which the structure lists them.", "Wavevectors q are in the reciprocal axes of the conventional cell.", "The values leave out spin–orbit coupling.", "The remaining notes are on the crystal's structure and ground state.", "The gap in r²SCAN is typically 20 to 30% too narrow, by our tests."], "structure": {"cell": {"a": 10.36, "b": 5.153, "c": 7.182, "beta": 112.34}, "sites": [["Mg", "8f", 0.1356, 0.4837, 0.2354], ["Te", "4a", 0, 0, 0], ["O", "4e", 0, 0.8192, 0.25], ["O", "8f", 0.0775, 0.3189, 0.4562], ["O", "8f", 0.1778, 0.1403, 0.1425]], "relaxed_in": "r²SCAN", "starting_structure": "a calculated one from the Alexandria database"}, "values": {"conductivity_W_per_m_K": 5.1, "conductivity_by_axis_W_per_m_K": {"a": 4.6, "b": 4.3, "c": 6.5}, "isotopically_pure_conductivity_W_per_m_K": 5.1, "conductivity_in_100_nm_grains_W_per_m_K": 4.1, "conductivity_by_axis_within_one_100_nm_grain_W_per_m_K": {"a": 3.3, "b": 3.5, "c": 5.4}, "frequency_below_which_heat_is_carried_in_100_nm_grains_cm-1": {"50%": 97, "90%": 331}, "percent_of_heat_by_the_lowest_three_branches_in_100_nm_grains": 67, "lattice_thermal_diffusivity_mm2_per_s": 1.5, "isochoric_heat_capacity_MJ_per_m3_K": 3.4, "heat_carriers": {"median_free_path_nm": 19, "median_speed_km_per_s": 3.6, "median_lifetime_ps": 3.8, "percent_of_heat_capacity_that_carries_half_the_heat": 0.8}, "frequency_below_which_heat_is_carried_cm-1": {"50%": 83, "90%": 280}, "percent_of_heat_by_frequency_cm-1": {"0 to 50": 23, "50 to 100": 38, "100 to 150": 18, "150 to 200": 6, "200 to 250": 3, "250 to 300": 3, "300 to 350": 2, "350 to 400": 1, "400 to 450": 1, "over 450": 4}, "percent_of_heat_by_branch": {"1": 28, "2": 25, "3": 21, "4": 3, "5": 7, "6": 1, "7 to 48": 15}, "modes_that_carry_the_most_heat": [{"branch": 1, "at": "q = (1/5, 0, 0)", "equivalent_wavevectors": 2, "frequency_cm-1": 22, "speed_km_per_s": 3.0, "lifetime_ps": 130, "percent_of_heat": 4.2}, {"branch": 1, "at": "q = (1/5, 0, −1/5)", "equivalent_wavevectors": 2, "frequency_cm-1": 32, "speed_km_per_s": 3.7, "lifetime_ps": 34, "percent_of_heat": 2.4}, {"branch": 3, "at": "q = (1/5, 0, 0)", "equivalent_wavevectors": 2, "frequency_cm-1": 50, "speed_km_per_s": 7.0, "lifetime_ps": 12, "percent_of_heat": 2.2}, {"branch": 3, "at": "q = (1/5, 1/9, 0)", "equivalent_wavevectors": 4, "frequency_cm-1": 71, "speed_km_per_s": 6.6, "lifetime_ps": 7.4, "percent_of_heat": 2.2}, {"branch": 2, "at": "q = (1/5, 0, 0)", "equivalent_wavevectors": 2, "frequency_cm-1": 27, "speed_km_per_s": 3.9, "lifetime_ps": 38, "percent_of_heat": 2.1}, {"branch": 3, "at": "q = (0, 0, 1/5)", "equivalent_wavevectors": 2, "frequency_cm-1": 75, "speed_km_per_s": 7.4, "lifetime_ps": 7.5, "percent_of_heat": 2.0}, {"branch": 2, "at": "q = (0, 0, 1/5)", "equivalent_wavevectors": 2, "frequency_cm-1": 42, "speed_km_per_s": 4.9, "lifetime_ps": 16, "percent_of_heat": 1.9}, {"branch": 3, "at": "q = (1/5, 0, −1/5)", "equivalent_wavevectors": 2, "frequency_cm-1": 72, "speed_km_per_s": 7.4, "lifetime_ps": 6.5, "percent_of_heat": 1.8}], "heat_capacity_weighted_anharmonic_linewidth_percent_of_frequency": 3.3, "cubic_forces_at_classical_thermal_displacements_percent_of_harmonic": 19, "four_phonon_percent_of_heat_carrying_phonons_scattering": 10, "tunnelling_percent_of_conductivity": 15}, "ground_state": {"method": "r²SCAN", "program": "dft", "energy_above_hull_meV_per_atom": 10, "magnetic_order": "none"}, "notes_on_the_results": {"notes": ["The conductivity would be 10% higher without four-phonon scattering, and unchanged in the relaxation-time approximation.", "Our own correction for the longest sound waves, which phono3py's mesh samples poorly, gives 13% of the conductivity.", "The grains' walls are taken to scatter every phonon. The conductivity in grains includes 0.75 W/(m K) of tunnelling, which was calculated again with the walls' scattering added to the modes' widths. The values by axis within one grain include tunnelling.", "Tunnelling isn't calculated again for the mean values without four-phonon scattering and with one isotope of each element, but is held at 0.74 W/(m K).", "By the fitted force constants, the lowest optical mode at Γ is 153 cm⁻¹, with 58% of its kinetic energy on Te, 24% on Mg and 18% on O; and the lowest mode of the waves that double the cell, at the zone-boundary point q = (1, 0, 0), is 68 cm⁻¹, moving the atoms mostly along c, with 61% of its kinetic energy on Te, 23% on O (11% on O2) and 16% on Mg. A mode can be low because its atoms are heavy, so these shares needn't show which atom is held most loosely.", "A separate calculation of its harmonic spectrum, by frozen waves, found no imaginary mode at its own wavevectors."]}, "run_times": {"this_property": ["Drawing of randomly displaced supercells: 3 s on 4 vCPUs (AMD EPYC).", "r²SCAN single point, 18 runs: from 15 s (48 atoms, 2×2×2 k-mesh) to 22 s (80 atoms, 3 k-points) on 4 vCPUs (AMD EPYC), summing to 5.7 min.", "r²SCAN single point, 72 runs: from 6 s (64 atoms, 6 k-points) to 22 s (80 atoms, 12 k-points) on 16 vCPUs, summing to 14 min.", "r²SCAN DFPT permittivity and Born charges with their ground state (16 atoms, 60 k-points, further k-points of its own for the field's response): 15 s on 16 vCPUs (AMD EPYC).", "phono3py and FourPhonon, phonon Boltzmann transport with three-phonon scattering and randomly sampled four-phonon processes, after a fit of force constants to given forces (16 atoms, 450 three-phonon q-points): 5.2 min on 16 vCPUs (AMD EPYC).", "Together these used 5.4 vCPU-hours."]}}